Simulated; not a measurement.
{"formula": "AgAlSeS", "space_group": "Cc", "property": "phonon spectrum", "method": {"name": "harmonic phonons by finite displacements in r²SCAN", "program": "The DFT code for the forces and phonopy 4.13 for the dynamical matrices, with our own scripts for the force constants, their interpolation and the sums", "known_error": "In our tests of r²SCAN on insulators without moments, the highest optical frequency at Γ, without any longitudinal shift, was typically 1.3% from the measured one (91 crystals) and the entropy at 298 K 1.2% (62), with nine in ten within about 6 and 4%, but one soft polar mode was 30% too low. Those tests had phonopy's usual interpolation, and not this one, which hasn't been tested against measurement. It's least sure for the softest sound waves, which it can make too stiff or too soft, and so for the displacements, above all in layers, chains or molecules."}, "notes": ["The force constants are from frozen waves at 6 distinct wavevectors, on a superlattice that is at least 11 Å across.", "The LO–TO splitting is from Born charges and ε∞ found by perturbation theory with r²SCAN.", "The optical frequencies at Γ are without the shift of the longitudinal modes.", "The sums over the modes are given whether or not the crystal survives to each temperature, and leave out anharmonicity and thermal expansion.", "An instability between the calculated wavevectors could be missed, as could a weak one to a uniform strain.", "The Debye temperature is that of a Debye spectrum with the same mean frequency, and can lie far from the usual one, which rests on the sound waves.", "Wavevectors q are in the reciprocal axes of the conventional cell. After ≡ comes the shortest equivalent one.", "The remaining notes are on the crystal's structure and ground state.", "r²SCAN puts Cu's and Ag's filled d levels too high, so such a compound's gap is typically 0.6 to 1.1 eV too narrow, and can close."], "structure": {"cell": {"a": 8.291, "b": 8.303, "c": 6.677, "beta": 127.36}, "sites": [["Ag", "4a", 0, 0.1414, 0], ["Al", "4a", 0.016, 0.3799, 0.5011], ["Se", "4a", 0.1545, 0.1399, 0.747], ["S", "4a", 0.1173, 0.4013, 0.2543]], "relaxed_in": "r²SCAN", "starting_structure": "a calculated one, made by putting other elements into a structure from the Materials Project or the Crystallography Open Database and relaxing it with the learned potential PET-OMat"}, "values": {"has_imaginary_modes": false, "highest_frequency_cm-1": 477, "optical_frequencies_at_gamma_cm-1": [32, 35, 55, 67, 101, 103, 152, 152, 159, 167, 220, 224, 226, 243, 281, 342, 362, 397, 413, 414, 433], "highest_longitudinal_frequency_at_gamma_cm-1": 477, "frequencies_at_zone_boundary_cm-1": {"q = (1/2, 1/2, 1/2)": [30, 39, 46, 56, 61, 69, 85, 107, 132, 140, 145, 149, 180, 191, 219, 230, 248, 273, 341, 364, 398, 418, 441, 450], "q = (0, 0, 1/2)": [32, 32, 49, 49, 54, 54, 105, 105, 140, 140, 145, 145, 179, 179, 220, 220, 261, 261, 358, 358, 416, 416, 446, 446], "q = (1/2, 1/2, 0)": [34, 37, 45, 52, 60, 69, 97, 113, 122, 135, 138, 144, 159, 218, 223, 225, 251, 274, 353, 363, 402, 419, 432, 442], "q = (1, 0, 0) ≡ (0, 1, 0)": [34, 40, 41, 48, 50, 52, 92, 116, 133, 136, 142, 151, 160, 204, 220, 226, 267, 270, 343, 376, 391, 429, 433, 438], "q = (1, 0, 1/2)": [35, 35, 45, 45, 52, 52, 99, 99, 135, 135, 146, 146, 189, 189, 221, 221, 266, 266, 359, 359, 408, 408, 440, 440]}, "dispersion_cm-1": {"(ζ, 0, 0)": {"ζ = 0": [0, 0, 0, 32, 35, 55, 67, 101, 105, 152, 152, 159, 168, 224, 226, 226, 243, 281, 362, 364, 413, 414, 419, 434], "ζ = 1/4*": [22, 23, 34, 39, 51, 56, 79, 101, 104, 148, 149, 153, 166, 221, 224, 227, 247, 278, 362, 364, 414, 417, 420, 435], "ζ = 1/2*": [32, 35, 41, 48, 58, 60, 102, 103, 118, 134, 145, 149, 162, 213, 224, 226, 253, 275, 357, 365, 411, 418, 429, 434], "ζ = 3/4*": [33, 39, 46, 47, 55, 55, 97, 112, 130, 134, 144, 150, 160, 205, 223, 226, 262, 272, 348, 370, 400, 425, 433, 435], "ζ = 1": [34, 40, 41, 48, 50, 52, 92, 116, 133, 136, 142, 151, 160, 204, 220, 226, 267, 270, 343, 376, 391, 429, 433, 438]}, "(0, ζ, 0)": {"ζ = 0": [0, 0, 0, 33, 35, 55, 67, 103, 104, 152, 153, 160, 167, 220, 225, 227, 243, 284, 342, 365, 397, 414, 433, 454], "ζ = 1/4*": [19, 23, 33, 38, 44, 58, 73, 101, 105, 147, 150, 158, 166, 218, 224, 228, 246, 283, 341, 366, 397, 416, 433, 452], "ζ = 1/2*": [31, 33, 37, 43, 60, 69, 86, 103, 110, 140, 143, 156, 163, 214, 221, 230, 251, 280, 342, 368, 395, 422, 433, 446], "ζ = 3/4*": [36, 37, 41, 45, 55, 61, 91, 116, 123, 137, 140, 153, 160, 207, 220, 228, 259, 276, 343, 374, 392, 427, 433, 440], "ζ = 1": [34, 40, 41, 48, 50, 52, 92, 116, 133, 136, 142, 151, 160, 204, 220, 226, 267, 270, 343, 376, 391, 429, 433, 438]}, "(0, 0, ζ)": {"ζ = 0": [0, 0, 0, 32, 35, 55, 68, 101, 103, 152, 155, 159, 168, 224, 226, 226, 244, 281, 359, 362, 398, 413, 414, 462], "ζ = 1/8*": [16, 16, 29, 35, 38, 54, 71, 101, 104, 151, 154, 158, 167, 221, 225, 226, 245, 279, 358, 362, 400, 411, 421, 461], "ζ = 1/4*": [26, 26, 41, 42, 48, 53, 86, 102, 110, 148, 151, 155, 166, 212, 223, 223, 250, 274, 358, 361, 406, 412, 429, 458], "ζ = 3/8*": [30, 31, 48, 49, 52, 53, 100, 104, 125, 144, 147, 150, 168, 196, 221, 221, 255, 267, 358, 359, 413, 415, 438, 453], "ζ = 1/2": [32, 32, 49, 49, 54, 54, 105, 105, 140, 140, 145, 145, 179, 179, 220, 220, 261, 261, 358, 358, 416, 416, 446, 446]}}, "density_of_states": {"bin_width_cm-1": 25, "percent_of_modes": [0, 15, 10, 4, 6, 13, 5, 2, 8, 4, 6, 1, 0, 2, 6, 2, 6, 8, 1, 0]}, "mean_frequency_cm-1": 200, "mean_frequency_by_element_cm-1": {"Ag": 69, "Al": 318, "Se": 152, "S": 260}, "debye_temperature_of_the_mean_frequency_K": 383, "widest_gap_cm-1": 57, "branch_groups": [{"branches": 16, "range_cm-1": [0, 230], "kinetic_energy_percent": {"Ag": 37, "Se": 32, "S": 21, "Al": 10}}, {"branches": 2, "range_cm-1": [243, 284], "kinetic_energy_percent": {"S": 53, "Se": 26, "Al": 19}}, {"branches": 2, "range_cm-1": [341, 376], "kinetic_energy_percent": {"Al": 79, "Se": 19}}, {"branches": 4, "range_cm-1": [391, 477], "kinetic_energy_percent": {"Al": 61, "S": 38}}], "zero_point_energy_meV_per_atom": 37.1, "vibrational_free_energy_meV_per_atom": {"50 K": 36, "100 K": 31, "200 K": 10, "298 K": -21, "600 K": -158, "1000 K": -397}, "vibrational_entropy_J_per_K_mol_atoms": {"50 K": 6.1, "100 K": 13.9, "200 K": 25.9, "298 K": 34.5, "600 K": 51.0, "1000 K": 63.5}, "isochoric_heat_capacity_J_per_K_mol_atoms": {"50 K": 8.2, "100 K": 14.3, "200 K": 20.3, "298 K": 22.5, "600 K": 24.3, "1000 K": 24.7}, "isochoric_specific_heat_at_298_K_J_per_g_K": 0.366, "mean_on_site_force_constant_N_per_m": {"Ag": 45, "Al": 185, "Se": 139, "S": 152}, "rms_displacement_along_one_axis_at_298_K_Å": {"Ag": 0.171, "Al": 0.105, "Se": 0.115, "S": 0.113}, "rms_displacement_along_one_axis_at_0_K_Å": {"Ag": 0.055, "Al": 0.053, "Se": 0.045, "S": 0.053}, "rms_displacement_by_axis_at_298_K_Å": {"Ag": {"a": 0.165, "b": 0.165, "c": 0.174}, "Al": {"a": 0.105, "b": 0.105, "c": 0.102}, "Se": {"a": 0.11, "b": 0.11, "c": 0.131}, "S": {"a": 0.111, "b": 0.111, "c": 0.102}}}, "ground_state": {"method": "r²SCAN", "program": "dft", "energy_above_hull_meV_per_atom": 4, "magnetic_order": "none"}, "notes_on_the_results": {"notes": ["For the interpolation, each force constant, apart from the dipoles' part, which is summed by Ewald's method, is shared among its pair's periodic images, with weights that fall as the seventh power of their distance, and the shares are then adjusted to meet Born and Huang's conditions of rotational invariance and zero stress. That leaves the modes at the superlattice's own wavevectors as they were calculated.", "The zone's boundary is listed only where a wave doubles the cell. The softest mode there has 66% of its kinetic energy on Ag and 26% on Se. Ag moves furthest.", "The dispersion's lines are in the reciprocal axes of the conventional cell, and run from Γ up to the wave that doubles the primitive cell. A point with * is interpolated, which is least sure for the lowest branches, and can make a real mode imaginary, or an imaginary one real. At ζ = 0 the longitudinal modes have their shift for that direction."]}, "run_times": {"this_property": ["r²SCAN single point, 25 runs (8 atoms, 128 k-points): 22 to 34 s each on 4 vCPUs (AMD EPYC), summing to 10 min.", "r²SCAN single point, 86 runs (16 atoms, 64 k-points): 10 to 25 s each on 16 vCPUs, summing to 22 min.", "r²SCAN DFPT permittivity and Born charges with their ground state (8 atoms, 80 k-points, further k-points of its own for the field's response): 33 s on 16 vCPUs (AMD EPYC).", "phonopy, phonon spectrum and thermal properties from given force constants (8 atoms): 2 s on 4 vCPUs (AMD EPYC).", "phonopy, phonon spectrum and thermal properties from given force constants (8 atoms): 11 s on 1 vCPU (Intel Xeon).", "phonopy, phonon density of states from given force constants (8 atoms): 4 s on 1 vCPU (Intel Xeon).", "phonopy, phonon dispersion from given force constants (8 atoms): 1 s on 1 vCPU (Intel Xeon).", "Together these used 6.7 vCPU-hours."]}}